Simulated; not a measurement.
{"material": "amorphous SiO₂/largely crystalline HfO₂ with an oxide layer of 75% Mo and 25% Te", "family": "dipole layers between amorphous silica and largely crystalline hafnia", "design": {"dopant": "Te", "codopant": "Mo", "share": 75}, "added_cations_1e14_per_cm2": {"Mo": 5.44, "Te": 1.81}, "method": "Learned potentials made this structure. NEP89 quenched the two films, and PET-MAD relaxed them, and then, with every mass set to 25 u, melted the middle of the stack at 5000 K, held it at 3200 K for 4.5 ps, cooled it to 1400 K in 9 ps and then to 100 K, and relaxed it. r²SCAN at 500 eV (PAW, Γ point, dipole correction) then relaxed it for up to 12 steps, towards 0.12 eV/Å. Atoms tagged 0 stayed where the potentials put them, and those tagged 2 moved as one body. The undoped stacks' and crystalline oxides' values were calculated beforehand in the DFT code, with the same PAW files. A threshold shift is the vacuum step of a blank, which is the same stack with a layer of HfO₂, less this stack's.", "check_against_measurements": "This method missed its check: for six elements, differences between mean shifts were 0.32 V off, where 0.25 was allowed and predicting no change gives 0.44. That supports a large change's direction, and not its size. The other quantities are unchecked. No measured shift was compared for Mo. No measured shift was compared for Te.", "limits": "There is no silicon channel, gate metal or fixed charge, and the layer was put at the interface by hand. The potentials have no explicit long-range electrostatics. PET-MAD's energies favour large dipoles more than r²SCAN's do, so it probably exaggerates differences between layers. The slab's free faces can set its gap. The melt's height is fixed by an assumed volume for each oxide, which the added thickness mostly repeats.", "note": "This is one small glass. Its step scatters from glass to glass by 0.6 to 1.2 V, depending on the layer, so only the mean of many is a prediction. A state's shares are as the DFT code divides it among the atoms, and another division would give other shares.", "zero_of_the_shifts": "The blank only adds HfO₂ to HfO₂, which should shift nothing, yet its vacuum step lies 0.26 ± 0.05 V from that of the stack with no layer, for an unknown cause. So the zero of these shifts is unsure by about that much, and those from the blank were mostly more negative than the measured ones.", "threshold_shift_of_all_cells_V": {"mean": -0.479, "standard_error": 0.072, "cells": 123, "mean_from_the_stack_with_no_layer": -0.195}, "r2SCAN": {"vacuum_step_hafnia_less_silica_eV": 0.177, "slab_gap_eV": 2.457, "highest_filled_state_shares": {"O": 0.73, "Si": 0.0, "Hf": 0.04, "Mo": 0.02, "Te": 0.21}, "lowest_empty_state_shares": {"O": 0.36, "Si": 0.0, "Hf": 0.06, "Mo": 0.55, "Te": 0.02}, "threshold_shift_V": -2.121, "largest_force_left_eV_per_angstrom": 0.085, "dopants": {"Mo": {"effective_coordination_number": 3.94, "oxygen_bond_angstrom": 1.788, "share_of_its_oxygens_on_Si": 0.12, "share_of_its_oxygens_on_Hf": 0.54}, "Te": {"effective_coordination_number": 4.28, "oxygen_bond_angstrom": 2.032, "share_of_its_oxygens_on_Si": 0.2, "share_of_its_oxygens_on_Hf": 0.6}}, "Si_O_Si_bridges": 44, "oxygens_on_one_Si": 7, "O_O_bonds": 0}, "structure_from_the_learned_potentials": {"cell_angstrom": [10.5, 10.5, 31.0], "elements": "O O O O O Si Si O Si Si Si Si O O O O O O Si O O O Si O Si Si O Si Si O O O O O O Si O O O O Si O O O O Si Si Si O O O Si Si Si O O O O O O O Si O O O Si O O Si Si O O Hf Hf O Hf Hf O Hf O O O O O Hf O O O O Hf O O Hf Hf Hf Hf Hf O Hf O O Hf Hf O O O O O O O O Hf O O Hf O Hf O O O O O Hf O O Hf O O O O O Hf O O O O Hf O Hf O O O Hf O O O Mo O Mo O O O O Te O O O O O Te O O O O Mo Mo O O O Mo O O Mo O", "tags": "111000101010110100111100010011000101110011101011010100111101110001110000212121122211121111122121111122212111222222222221211111122122211121121222111111111111111111111111111111", "positions_angstrom": [[7.778, 0.477, 10.359], [1.408, 7.688, 10.263], [0.069, 7.787, 12.559], [3.056, 2.138, 5.488], [9.836, 2.84, 7.781], [6.588, 8.017, 8.737], [9.684, 6.379, 12.543], [6.633, 6.939, 7.533], [2.954, 8.243, 9.604], [5.746, 5.693, 7.045], [5.885, 3.58, 11.435], [9.728, 3.36, 6.226], [9.63, 9.076, 10.344], [5.181, 7.624, 15.455], [7.892, 8.933, 8.583], [1.564, 1.953, 12.505], [4.562, 0.267, 6.655], [6.863, 2.815, 7.721], [6.746, 6.637, 11.608], [6.377, 2.367, 16.117], [7.001, 2.545, 11.994], [6.573, 7.324, 10.161], [1.737, 2.535, 6.322], [1.404, 1.349, 7.398], [3.181, 6.99, 6.901], [1.038, 5.871, 10.223], [0.522, 5.616, 8.73], [4.098, 9.515, 7.522], [0.363, 8.733, 11.291], [3.599, 8.638, 13.705], [2.936, 9.624, 8.673], [5.341, 8.984, 8.411], [10.031, 4.957, 6.351], [1.06, 10.134, 11.6], [1.696, 6.51, 6.5], [0.608, 1.235, 11.455], [3.774, 8.362, 10.979], [3.391, 6.316, 12.591], [3.284, 7.019, 8.535], [5.412, 4.876, 8.407], [3.793, 8.473, 15.349], [0.711, 1.613, 9.865], [6.554, 5.048, 11.39], [1.871, 3.975, 7.09], [3.59, 2.599, 17.338], [6.883, 3.196, 6.126], [3.114, 4.793, 12.202], [1.886, 2.714, 13.937], [3.531, 8.483, 6.399], [4.426, 3.843, 12.102], [0.426, 2.668, 5.366], [4.12, 7.735, 12.485], [5.512, 3.273, 8.521], [0.095, 1.511, 8.353], [10.268, 5.706, 11.167], [8.184, 6.864, 12.271], [2.294, 5.011, 10.746], [4.528, 4.72, 15.926], [6.562, 4.777, 5.996], [7.791, 0.348, 13.075], [9.585, 1.641, 11.8], [8.685, 10.024, 9.407], [9.449, 0.382, 8.255], [4.343, 6.039, 6.321], [8.344, 2.953, 5.518], [8.01, 1.267, 11.782], [5.514, 2.858, 10.039], [5.698, 7.418, 12.545], [0.892, 5.282, 7.191], [4.426, 1.811, 6.279], [4.299, 2.592, 7.702], [5.72, 2.302, 5.431], [7.325, 1.798, 25.204], [0.24, 2.892, 21.494], [2.072, 0.654, 25.624], [0.381, 8.177, 21.534], [3.824, 1.804, 25.204], [3.788, 9.469, 19.96], [9.088, 0.126, 20.322], [2.069, 5.908, 25.632], [0.321, 3.057, 23.625], [9.072, 8.347, 25.573], [5.589, 1.65, 21.554], [0.133, 1.498, 19.971], [3.787, 2.761, 21.471], [5.576, 0.654, 25.627], [5.379, 6.088, 18.048], [7.187, 9.355, 19.981], [9.82, 5.333, 13.736], [7.404, 2.759, 21.51], [9.026, 4.182, 21.979], [0.319, 5.583, 23.817], [3.819, 7.058, 25.201], [1.997, 0.34, 20.136], [9.072, 9.715, 24.095], [5.42, 5.454, 20.162], [5.447, 0.277, 19.977], [5.666, 4.195, 21.816], [7.144, 2.345, 18.036], [0.309, 4.352, 19.998], [9.069, 5.906, 25.634], [0.321, 1.8, 25.204], [5.573, 9.719, 24.099], [3.717, 1.45, 19.902], [5.571, 5.91, 25.631], [2.1, 9.486, 21.949], [9.021, 1.588, 21.839], [1.967, 6.933, 21.566], [7.324, 0.332, 23.806], [5.571, 3.096, 25.579], [9.072, 3.092, 25.587], [2.071, 9.721, 24.095], [2.068, 8.349, 25.567], [0.321, 8.309, 23.614], [7.322, 7.055, 25.204], [0.321, 0.336, 23.809], [9.071, 4.465, 24.112], [7.331, 3.055, 23.625], [5.568, 8.35, 25.573], [3.809, 6.657, 19.999], [3.822, 8.31, 23.615], [2.062, 4.224, 21.93], [2.118, 5.457, 20.124], [1.524, 0.643, 18.056], [5.511, 6.942, 21.657], [4.464, 1.255, 16.041], [5.67, 0.874, 18.03], [7.326, 8.304, 23.617], [3.821, 5.582, 23.818], [10.449, 7.966, 16.614], [3.825, 0.336, 23.811], [5.572, 4.47, 24.109], [2.073, 3.095, 25.579], [8.428, 2.734, 14.414], [9.107, 9.366, 21.973], [0.355, 9.464, 20.059], [0.32, 7.057, 25.201], [1.196, 6.91, 18.812], [3.732, 8.117, 21.436], [9.07, 0.649, 25.625], [5.637, 9.391, 21.942], [7.324, 5.582, 23.818], [2.069, 4.468, 24.108], [3.823, 3.058, 23.622], [0.704, 5.364, 16.148], [5.547, 0.909, 14.322], [10.361, 0.878, 17.362], [2.215, 4.212, 13.374], [7.284, 1.258, 14.711], [0.023, 0.346, 15.772], [2.677, 5.164, 17.945], [2.639, 7.571, 16.072], [1.988, 1.707, 21.678], [7.141, 8.069, 21.466], [7.315, 5.57, 15.791], [3.016, 1.987, 14.78], [7.814, 0.126, 15.829], [3.731, 4.147, 19.983], [8.041, 3.678, 19.706], [9.611, 4.13, 15.302], [9.689, 6.693, 20.888], [9.215, 10.334, 18.216], [9.221, 2.414, 17.306], [5.794, 3.748, 18.541], [4.158, 4.263, 17.52], [9.036, 5.301, 19.836], [7.374, 7.89, 17.262], [9.287, 5.672, 18.209], [3.889, 9.886, 16.072], [6.342, 6.741, 16.616], [0.534, 2.961, 14.838], [7.343, 6.138, 20.056], [1.154, 6.873, 17.003], [7.412, 1.343, 19.838]]}, "structure_after_r2SCAN": {"cell_angstrom": [10.5, 10.5, 31.0], "elements": "O O O O O Si Si O Si Si Si Si O O O O O O Si O O O Si O Si Si O Si Si O O O O O O Si O O O O Si O O O O Si Si Si O O O Si Si Si O O O O O O O Si O O O Si O O Si Si O O Hf Hf O Hf Hf O Hf O O O O O Hf O O O O Hf O O Hf Hf Hf Hf Hf O Hf O O Hf Hf O O O O O O O O Hf O O Hf O Hf O O O O O Hf O O Hf O O O O O Hf O O O O Hf O Hf O O O Hf O O O Mo O Mo O O O O Te O O O O O Te O O O O Mo Mo O O O Mo O O Mo O", "tags": "111000101010110100111100010011000101110011101011010100111101110001110000212121122211121111122121111122212111222222222221211111122122211121121222111111111111111111111111111111", "positions_angstrom": [[7.7, 0.483, 10.31], [1.393, 7.727, 10.242], [0.063, 7.829, 12.547], [3.056, 2.138, 5.488], [9.836, 2.84, 7.781], [6.588, 8.017, 8.737], [9.651, 6.437, 12.508], [6.633, 6.939, 7.533], [2.943, 8.248, 9.595], [5.746, 5.693, 7.045], [5.835, 3.612, 11.448], [9.728, 3.36, 6.226], [9.621, 9.127, 10.349], [5.124, 7.925, 15.372], [7.892, 8.933, 8.583], [1.452, 2.052, 12.48], [4.562, 0.267, 6.655], [6.863, 2.815, 7.721], [6.718, 6.664, 11.609], [6.264, 2.574, 15.936], [6.943, 2.548, 11.964], [6.531, 7.307, 10.142], [1.737, 2.535, 6.322], [1.404, 1.349, 7.398], [3.181, 6.99, 6.901], [1.023, 5.915, 10.218], [0.522, 5.616, 8.73], [4.098, 9.515, 7.522], [0.353, 8.784, 11.296], [3.525, 8.772, 13.588], [2.936, 9.624, 8.673], [5.341, 8.984, 8.411], [10.031, 4.957, 6.351], [1.066, 10.18, 11.581], [1.696, 6.51, 6.5], [0.56, 1.267, 11.441], [3.783, 8.377, 10.939], [3.362, 6.382, 12.585], [3.284, 7.019, 8.535], [5.412, 4.876, 8.407], [3.673, 8.654, 15.241], [0.702, 1.644, 9.852], [6.53, 5.069, 11.414], [1.871, 3.975, 7.09], [3.454, 2.833, 17.16], [6.883, 3.196, 6.126], [3.073, 4.862, 12.202], [1.753, 2.83, 13.905], [3.531, 8.483, 6.399], [4.373, 3.893, 12.101], [0.426, 2.668, 5.366], [4.1, 7.794, 12.465], [5.512, 3.273, 8.521], [0.095, 1.511, 8.353], [10.236, 5.774, 11.124], [8.167, 6.953, 12.207], [2.291, 5.076, 10.723], [4.398, 4.92, 15.691], [6.562, 4.777, 5.996], [7.684, 0.338, 13.025], [9.513, 1.599, 11.732], [8.66, 10.042, 9.405], [9.449, 0.382, 8.255], [4.343, 6.039, 6.321], [8.344, 2.953, 5.518], [7.932, 1.255, 11.748], [5.47, 2.895, 10.042], [5.672, 7.456, 12.534], [0.892, 5.282, 7.191], [4.426, 1.811, 6.279], [4.299, 2.592, 7.702], [5.72, 2.302, 5.431], [7.135, 2.069, 24.975], [0.065, 3.157, 21.26], [1.882, 0.926, 25.394], [0.19, 8.424, 21.317], [3.634, 2.076, 24.975], [3.61, 9.711, 19.748], [8.916, 0.387, 20.123], [1.879, 6.179, 25.402], [0.132, 3.329, 23.396], [8.882, 8.619, 25.344], [5.41, 1.913, 21.357], [-0.039, 1.754, 19.744], [3.604, 3.021, 21.257], [5.387, 0.926, 25.398], [5.231, 6.299, 17.853], [7.009, 9.575, 19.778], [9.745, 5.356, 13.647], [7.227, 3.021, 21.292], [8.842, 4.457, 21.733], [0.13, 5.855, 23.588], [3.63, 7.329, 24.972], [1.82, 0.584, 19.947], [8.883, 9.987, 23.866], [5.231, 5.715, 19.959], [5.261, 0.523, 19.812], [5.486, 4.452, 21.598], [7.014, 2.574, 17.858], [0.149, 4.595, 19.752], [8.88, 6.177, 25.405], [0.131, 2.072, 24.975], [5.383, 9.99, 23.87], [3.541, 1.692, 19.713], [5.382, 6.182, 25.402], [1.913, 9.74, 21.72], [8.845, 1.855, 21.623], [1.775, 7.186, 21.314], [7.134, 0.604, 23.577], [5.381, 3.368, 25.35], [8.883, 3.364, 25.358], [1.881, 9.993, 23.866], [1.879, 8.62, 25.338], [0.131, 8.581, 23.385], [7.133, 7.326, 24.974], [0.131, 0.608, 23.58], [8.882, 4.736, 23.883], [7.141, 3.327, 23.396], [5.378, 8.622, 25.344], [3.625, 6.92, 19.768], [3.633, 8.581, 23.386], [1.888, 4.484, 21.685], [1.947, 5.7, 19.884], [1.39, 0.854, 17.848], [5.332, 7.214, 21.427], [4.36, 1.407, 15.958], [5.503, 1.091, 17.839], [7.137, 8.576, 23.388], [3.631, 5.854, 23.589], [10.338, 8.07, 16.234], [3.635, 0.607, 23.582], [5.382, 4.742, 23.88], [1.884, 3.367, 25.35], [8.345, 2.786, 14.288], [8.925, 9.632, 21.753], [0.177, 9.712, 19.844], [0.13, 7.328, 24.972], [1.016, 7.149, 18.545], [3.537, 8.363, 21.213], [8.881, 0.921, 25.396], [5.454, 9.653, 21.713], [7.134, 5.853, 23.588], [1.879, 4.74, 23.879], [3.634, 3.329, 23.393], [0.545, 5.418, 16.033], [5.425, 1.009, 14.234], [10.237, 1.078, 17.156], [2.102, 4.315, 13.325], [7.167, 1.36, 14.609], [-0.113, 0.466, 15.595], [2.545, 5.402, 17.722], [2.54, 7.667, 15.864], [1.8, 1.965, 21.468], [6.965, 8.32, 21.26], [7.216, 5.838, 15.625], [2.913, 2.118, 14.698], [7.648, 0.284, 15.801], [3.577, 4.397, 19.752], [7.942, 3.848, 19.458], [9.465, 4.208, 15.263], [9.548, 6.94, 20.607], [9.066, 10.586, 18.025], [9.115, 2.65, 17.071], [5.654, 3.958, 18.326], [4.03, 4.496, 17.294], [8.862, 5.536, 19.598], [7.326, 8.095, 17.192], [9.088, 5.889, 17.963], [3.666, 10.065, 15.965], [6.275, 6.992, 16.497], [0.415, 3.051, 14.82], [7.171, 6.3, 19.84], [1.016, 6.998, 16.756], [7.215, 1.563, 19.65]]}, "run_times": ["melt and quench of 2 cells with the learned potential PET-MAD, 64 runs (174 atoms): 2,649 to 7,517 s each on 4 vCPUs (AMD EPYC, Intel Xeon).", "r²SCAN relaxation, 128 runs (174 atoms): 119 to 996 s each on 16 vCPUs (AMD EPYC, Intel Xeon).", "HSE06 single point, 4 runs (174 atoms): 611 to 1,104 s each on 16 vCPUs (AMD EPYC, Intel Xeon)."]}